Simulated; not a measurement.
{"formula": "Na2LaScTe4", "space_group": "P2/m", "property": "band gap", "method": {"name": "HSE06, without phonons or spin–orbit coupling, but for the values that name the coupling", "program": "dft", "known_error": "In our tests on 150 semiconductors to which it gave 1 to 4 eV, HSE06 missed the measured gap by 0.3 eV on average, and was up to about 1 eV too narrow in ionic ones."}, "notes": ["The change that spin–orbit coupling makes to the gap is from HSE06 made self-consistent with it.", "In our tests on 16 gaps under 4 eV, HSE06 with the coupling was 0.2 eV narrower than measured on average, and it can be 1 eV narrower in an ionic crystal.", "Coordinates of k are in the reciprocal axes of the conventional cell."], "structure": {"cell": {"a": 7.679, "b": 4.417, "c": 7.837, "beta": 108.94}, "sites": [["Na", "1a", 0, 0, 0], ["Na", "1e", 0.5, 0.5, 0], ["La", "1f", 0, 0.5, 0.5], ["Sc", "1g", 0.5, 0, 0.5], ["Te", "2m", 0.2674, 0, 0.7392], ["Te", "2n", 0.2765, 0.5, 0.2723]], "relaxed_in": "r²SCAN+rVV10", "starting_structure": "a calculated one from the Alexandria database"}, "values": {"band_gap_eV": 1.68, "gap_type": "direct", "valence_top_at": "Γ", "conduction_bottom_at": "Γ", "least_direct_gap_eV": 1.68, "band_gap_with_spin_orbit_eV": 1.39, "least_direct_gap_with_spin_orbit_eV": 1.39}, "ground_state": {"method": "r²SCAN+rVV10", "program": "dft", "energy_above_hull_meV_per_atom": 29, "band_gap_eV": 1.3, "band_gap_with_spin_orbit_eV": 1.06, "magnetic_order": "none"}, "notes_on_the_results": {"notes": ["The conduction bands are as low at the zone-boundary point k = (0.5, 0.5, −0.5), to within 0.01 eV."]}, "run_times": {"this_property": ["HSE06 single point with band energies, 2 runs (8 atoms): 7 s (18 k-points, bands at 1 k-point) and 10 s (54 k-points, bands at 6 k-points) on 16 vCPUs (AMD EPYC).", "HSE06+SOC single point with band energies (8 atoms, 18 k-points, bands at 1 k-point): 31 s on 16 vCPUs (AMD EPYC).", "Together these used 13 vCPU-minutes."]}}